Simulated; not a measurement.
{"formula": "LaCoRuGa2", "space_group": "I-4m2", "property": "plasma frequency and Fermi velocity", "method": {"name": "r²SCAN", "program": "The DFT code and BoltzTraP2 26.3.1", "known_error": "In our tests on 28 metals, its plasma frequencies missed the measured ones by 13% in the median and were mostly too high, most of all in the magnets Fe and FeSn, at 1.7 and 2.6 times the measured."}, "notes": ["BoltzTraP2 interpolated the bands from 528 irreducible k-points. The sums over the Fermi surface are at 300 K, without spin–orbit coupling. The plasma frequency is Drude's, unscreened. All electrons are taken to have one mean free path λ, which isn't calculated. Correlations that make electrons heavier are left out.", "These are the figures of the magnetic order that is given, and can change much with that order.", "The remaining notes are on the crystal's structure and ground state.", "r²SCAN puts the magnetic metals Cr, Fe and Co too low in energy beside many of their compounds, so one that has been made can seem unstable, most of all where that element is among its competing phases.", "r²SCAN can give a metal moments that are too large, or that the real one lacks, and can choose the wrong order."], "structure": {"cell": {"a": 4.336, "c": 9.661}, "sites": [["La", "2a", 0, 0, 0], ["Co", "2c", 0, 0.5, 0.25], ["Ru", "2d", 0, 0.5, 0.75], ["Ga", "4e", 0, 0, 0.3622]], "relaxed_in": "r²SCAN", "starting_structure": "a calculated one from the Alexandria database"}, "values": {"plasma_frequency_eV": 2.09, "rms_fermi_velocity_1e5_m_per_s": 3.1, "resistivity_times_mean_free_path_1e-16_ohm_m2": 37.5, "lowest_plasma_frequency_eV": 1.85, "highest_plasma_frequency_eV": 2.2, "resistivity_times_mean_free_path_along_best_axis_1e-16_ohm_m2": 34.8, "resistivity_times_mean_free_path_along_worst_axis_1e-16_ohm_m2": 44.5, "spin_polarisation_of_current_percent": 19}, "ground_state": {"method": "r²SCAN", "program": "dft", "energy_above_hull_meV_per_atom": 112, "magnetic_order": "ferrimagnetic"}, "notes_on_the_results": {"notes": ["The plasma frequency is 2.20 eV in the ab plane and 1.85 along c, with a root mean square of 2.09.", "The resistivity times λ is 34.8 × 10⁻¹⁶ Ω m² in the ab plane and 44.5 along c, with a harmonic mean of 37.5.", "The mean plasma frequency is 1.61 eV for the spin of the positive moments and 1.33 eV for the spin of the negative moments, which add in squares. In these sums the two spins have 0.22 and 0.10 states per eV and atom, with root-mean-square velocities of 2.88 and 3.54 × 10⁵ m/s. With one relaxation time, the current's spin polarisation is 19%, in favour of the spin of the positive moments."]}, "run_times": {"this_property": ["r²SCAN single point with band energies (5 atoms, 1,024 k-points, bands at 89 k-points, spin-polarised): 39 s on 4 vCPUs (AMD EPYC).", "r²SCAN single point with band energies, 4 runs (5 atoms, 1,024 k-points, spin-polarised): from 18 s (bands at 210 k-points) to 28 s (bands at 528 k-points) on 16 vCPUs (AMD EPYC), summing to 92 s.", "BoltzTraP2, band interpolation and Boltzmann transport, 3 runs (5 atoms): from 6 s (10 bands, 89 irreducible k-points) to 9 s (10 bands, 528 irreducible k-points) on 4 vCPUs (AMD EPYC), summing to 22 s.", "Together these used 29 vCPU-minutes."]}}